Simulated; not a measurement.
{"formula": "La4Os6O19", "space_group": "I23", "property": "relaxed structure and formation energy", "method": {"name": "r²SCAN", "program": "dft", "known_error": "On oxides and halides in our tests, it missed measured formation enthalpies by 0.07 eV per atom and volumes by 1% on average. Its competing phases and elements may have used any of our builds. Put on one zero, their energies agreed within 0.13 meV per atom in nine of ten, but about one magnetic run in fifty ended in another state."}, "notes": ["A learned potential took the relaxation's first steps, and DFT finished it. No distortion of lower symmetry was looked for, except any that an order of spins or orbitals brings, so the crystal may be unstable against one.", "The hull is built from a list of measured and predicted phases of these elements, in the same method. Most of those were relaxed by a learned potential and then loosely by DFT, which in a few left the potential's cell as it was.", "In our tests the cohesive energies of 22 transition metals missed by 0.4 eV per atom on average, and a compound carries its elements' errors in proportion.", "A label such as O1 counts that element's sites, in the structure's order.", "The formation energy is relative to double hcp La, hcp Os and O₂ molecules.", "Our list of phases has no other structure of this formula, so none was compared.", "Without a U, r²SCAN can turn an insulating oxide or halide with moments into a metal.", "The magnetic orders were compared without spin–orbit coupling, which is strong on Os, and can change which is lowest.", "r²SCAN can give a metal moments that are too large, or that the real one lacks, and can choose the wrong order."], "caution": "Some of these results are doubtful; see the notes after them.", "structure": {"cell": {"a": 9.048}, "sites": [["La", "8c", 0.1594, 0.1594, 0.1594], ["Os", "12e", 0.3649, 0.5, 0], ["O", "2a", 0, 0, 0], ["O", "12d", 0.3237, 0, 0], ["O", "24f", 0.0226, 0.3441, 0.7169]], "relaxed_in": "r²SCAN", "before_relaxation": {"source": "a measured one from the Crystallography Open Database", "space_group": "I23", "cell": {"a": 9.05}, "sites": [["La", "8c", 0.1602, 0.1602, 0.1602], ["Os", "12e", 0.3619, 0.5, 0], ["O", "2a", 0, 0, 0], ["O", "12d", 0.3264, 0, 0], ["O", "24f", 0.0254, 0.3389, 0.7151]]}}, "values": {"formation_energy_eV_per_atom": -2.094, "energy_above_hull_meV_per_atom": 0, "cohesive_energy_eV_per_atom": 6.18, "band_gap_eV": 0.0, "states_at_fermi_level_per_eV_per_atom": 0.03, "unenhanced_sommerfeld_coefficient_mJ_per_K2_per_mol_of_atoms": 0.07, "density_g_per_cm3": 8.97, "volume_Å3_per_atom": 12.77, "magnetic_order": "ferrimagnetic", "kind_of_order_is_decided_in_this_method": true, "net_moment_μB_per_formula_unit": 2.0, "formation_energy_with_spin_orbit_eV_per_atom": -2.101, "band_gap_with_spin_orbit_eV": 0.0, "states_at_fermi_level_with_spin_orbit_per_eV_per_atom": null, "dimensions_of_bonding": 3, "is_polar": false, "nearest_neighbours_Å": {"Os–O": 1.96, "La–O": 2.5}, "neighbours": {"La": "10 O (7 at 2.50 to 2.60 and 3 at 2.92 Å)", "Os": "6 O (2 at 1.96, 2 at 1.98 and 2 at 2.01 Å) and 1 Os at 2.44 Å [OsO₆ octahedron, angles 81 to 105°]", "O1": "4 La at 2.50 Å", "O2": "2 Os at 2.01 Å (75° apart) and 2 La at 2.52 Å", "O3": "2 Os at 1.96 and 1.98 Å (127° apart) and 2 La at 2.60 and 2.92 Å"}, "shortest_distances_of_other_pairs_Å": {"La–Os": 3.41}, "lowest_mixture_of_other_formulas": [{"formula": "La3Os2O9", "space_group": "P-1", "share_of_atoms": 0.483, "formation_energy_eV_per_atom": -2.626, "structure_is_by_analogy": true}, {"formula": "OsO2", "space_group": "P4_2/mnm", "share_of_atoms": 0.345, "formation_energy_eV_per_atom": -1.048, "structure_is_from": "the Materials Project"}, {"formula": "La3Os2O10", "space_group": "C2/m", "share_of_atoms": 0.172, "formation_energy_eV_per_atom": -2.541, "structure_is_from": "the Materials Project"}], "energy_above_that_mixture_meV_per_atom": -27}, "measured": ["Measured at an unlisted temperature: a = 9.050 Å (Abraham et al., Materials Research Bulletin, 1977; COD 1004062). The relaxed volume is 0.1% smaller. In the measured cell, the relaxed fractional coordinates put every atom within 0.06 Å of its measured place.", "Measured: volume 12.78 Å³/atom (diffraction)."], "notes_on_the_results": {"notes": ["The values with spin–orbit coupling rest on a further run, with no atom moved and the spins started along c. All the others leave it out. The states vary steeply with energy near the Fermi level, so their average can be far from the density at that level itself.", "The states at the Fermi level are averaged over about 0.1 eV. Its bands overlap so little that this average may be what gives it most of them, so they and the Sommerfeld coefficient are only rough.", "Through its 10 O, La shares faces with 3 Os, edges with 3 La and 3 Os, and corners with 6 La and 3 Os. Through its 6 O, Os shares faces with 2 La, edges with 2 La and 1 Os, and corners with 2 La and 4 Os (Os–O–Os 127°).", "The relaxed crystal is itself among the listed phases, one from the Materials Project, and the Materials Project or the COD lists a sample in its space group.", "In its magnetic order, a distortion shifts atoms by up to 0.01 Å, which is averaged out in the structure that is given.", "Any gap is under 0.05 eV, as the valence and conduction bands touch or nearly do. They are at most 0.01 eV apart.", "With spin–orbit coupling it has no gap, as the valence and conduction bands, of both spins together, touch. Without it there is none, as they touch."]}, "run_times": {"relaxation_and_ground_state": ["r²SCAN single point, 2 runs (29 atoms): 19 s (5×5×5 k-mesh, light settings) and 23 s (3×3×3 k-mesh, spin-polarised) on 4 vCPUs (AMD EPYC).", "r²SCAN single point, 16 runs (spin-polarised): from 13 s (58 atoms, 54 k-points, light settings) to 98 s (29 atoms, 5×5×5 k-mesh, light settings) on 16 vCPUs, summing to 11 min.", "r²SCAN relaxation, 4 runs (spin-polarised): from 27 s (29 atoms, 5×5×5 k-mesh, 6 steps) to 2.6 min (58 atoms, 30 k-points, 7 steps) on 16 vCPUs (AMD EPYC), summing to 4.7 min.", "r²SCAN single point (29 atoms, 5×5×5 k-mesh, spin-polarised, light settings): 6.7 min on 16 vCPUs (AMD EPYC).", "r²SCAN single point with band energies, 3 runs (29 atoms, 256 k-points, spin-polarised): from 53 s (bands at 12 k-points) to 1.8 min (bands at 103 k-points) on 16 vCPUs (AMD EPYC), summing to 4.0 min.", "r²SCAN single point with density of states (29 atoms, 4×4×4 k-mesh, 8×8×8 k-mesh for the density of states, spin-polarised): 99 s on 16 vCPUs (AMD EPYC).", "r²SCAN+SOC single point with density of states (29 atoms, 4×4×4 k-mesh, 8×8×8 k-mesh for the density of states): 2.9 min on 16 vCPUs (AMD EPYC).", "r²SCAN+SOC single point with band energies (29 atoms, 4×4×4 k-mesh, bands at 15 k-points): 1.7 min on 16 vCPUs (AMD EPYC).", "Together these used 8.8 vCPU-hours."]}}